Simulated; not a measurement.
{"material": "amorphous Sb₃₀As₁₈Ge₇Se₄₅", "family": "infrared chalcogenide glasses", "design": {"base": "Se", "second": "Ge", "second_percent": 7, "third": "Sb", "third_percent": 30, "fourth": "As", "fourth_percent": 18}, "nominal_atomic_percent": {"As": 18.0, "Ge": 7.0, "Sb": 30.0, "Se": 45.0}, "method": "One cell of this glass, which learned potentials quenched from the melt and DFT then relaxed. One cell's values scatter about the glass's. The melts were cooled under a load, which was chosen to bring six trial glasses near their measured densities. So fast a quench leaves more disorder than a real glass has, and the composition may really crystallise or unmix. VASP then calculated the cells in r²SCAN+rVV10 at one k-point, without spin. A cell counts as relaxed if no force is over 0.15 eV/Å. A learned potential proposes how the ions follow a strain or a field, and directions in which it slides are pinned. That can leave one cell's modulus a fifth too high. The moduli are Voigt's averages, an upper bound. Neighbours are counted within 0.4 Å of the sum of their covalent radii but not across four-membered rings, and their means are over the atoms. The mean bond length averages each kind of bond's median. The formation energy is from the elements' crystals and molecules, whose runs had their own cutoff and k-meshes, with no correction. The electrons' responses are plain r²SCAN's. The spectrum is of independent electrons on a finer mesh, with the empty bands raised by HSE06's shift. Tauc's line is fitted where α is 100,000 to 400,000 per cm. The index is at 1550 nm, from that spectrum alone. The index leaves out the defects' absorption, below the Tauc gap or under 0.25 eV in r²SCAN. A nearly gapless cell's index can be a fifth from the others'.", "check_against_measurements": {"summary": "Against measurements on chalcogenide films and glasses, this method's mean error, and its root-mean-square error in a change, were: density 3% low and 4% (32 cases, and 1 with no value); Young's modulus 14% low and 20% (32 cases); index 7% high and 11% (18 cases); dielectric constant κ 4% high and 24% (8 cases, and 2 with no value); Tauc gap 22% low and 29% (27 cases). Over amorphous materials of all sorts, they were 1% high and 2% for 50 bond lengths, and 1% high and 13% for 53 coordination numbers. Between like materials the Tauc gap did no better than predicting no change. There were too few cases to judge dielectric constant κ. No formation energy or thermal conductivity was compared.", "properties": {"density": {"bar": "met", "least_change_taken_as_resolved": "10%"}, "Young's modulus": {"bar": "missed, with an error in a change of 20%, against a bar of 13% and 44% for predicting no change", "least_change_taken_as_resolved": "22%"}, "refractive index": {"bar": "missed, with an error in a change of 11%, against a bar of 3.5% and 22% for predicting no change", "least_change_taken_as_resolved": "13%"}, "mean bond length": {"bar": "missed, with an error in a change of 2.7% among films, against a bar of 2% and 22% for predicting no change", "least_change_taken_as_resolved": "4%"}, "mean coordination number": {"bar": "missed, with an error in a change of 13% (15% among films), against a bar of 10% and 69% for predicting no change", "least_change_taken_as_resolved": "17%"}}, "failed": {"Tauc gap, between like materials": "an error in a change of 29%, against a bar of 9% and 24% for predicting no change"}}, "atoms_in_the_cell": {"As": 18, "Ge": 7, "Sb": 30, "Se": 45}, "density_g_per_cm3": 5.039, "youngs_modulus_gpa": 20.829, "mean_coordination": 2.7, "mean_bond_length_angstrom": 2.589, "formation_energy_ev_per_atom": -0.105, "refractive_index": 3.419, "tauc_gap_ev": 1.171, "bulk_modulus_gpa": 16.807, "shear_modulus_gpa": 8.052, "hse06_gap_between_levels_at_gamma_ev": 1.365, "failures": ["It gave no response to a field. The electrons didn't reach self-consistency."], "structure_from_the_learned_potential": {"cubic_cell_side_angstrom": 14.362, "positions_angstrom": {"As": [[11.642, 1.453, 10.904], [5.95, 4.1, 1.613], [5.497, 4.613, 8.526], [1.951, 10.004, 1.921], [2.537, 9.957, 10.879], [2.118, 3.318, 10.078], [4.371, 4.819, 12.273], [12.124, 14.212, 9.092], [0.75, 9.675, 4.064], [12.266, 3.249, 4.378], [2.898, 11.963, 9.457], [3.998, 2.547, 11.482], [0.391, 9.022, 10.179], [5.716, 2.46, 9.735], [3.571, 4.126, 7.035], [3.393, 12.943, 3.57], [6.353, 6.519, 1.895], [1.669, 12.483, 1.911]], "Ge": [[13.889, 1.205, 8.064], [10.335, 6.863, 11.94], [1.665, 1.01, 9.303], [9.679, 0.039, 11.379], [9.077, 6.433, 8.434], [5.644, 10.254, 13.038], [11.997, 4.291, 2.124]], "Sb": [[0.251, 9.343, 14.253], [12.248, 11.946, 1.41], [6.505, 9.545, 9.177], [7.936, 3.186, 11.161], [7.502, 10.286, 5.168], [7.271, 7.303, 13.796], [14.048, 12.112, 3.655], [11.509, 11.516, 5.849], [4.066, 8.047, 9.816], [3.474, 4.581, 0.458], [13.888, 5.852, 12.006], [9.36, 9.633, 2.914], [3.696, 10.356, 5.844], [0.308, 3.366, 5.618], [12.846, 12.323, 11.475], [4.586, 5.947, 5.213], [9.977, 0.383, 7.53], [4.117, 0.94, 2.483], [0.453, 9.272, 7.532], [11.324, 0.758, 4.309], [7.315, 4.049, 6.593], [10.374, 9.543, 9.371], [5.501, 11.789, 2.327], [3.749, 7.283, 1.481], [0.968, 3.036, 0.881], [10.569, 0.929, 0.797], [5.055, 13.901, 13.28], [11.097, 5.439, 5.449], [4.239, 1.742, 5.937], [13.219, 7.888, 3.408]], "Se": [[10.073, 12.122, 2.956], [0.065, 0.68, 5.82], [4.652, 8.131, 12.745], [5.387, 9.116, 4.161], [13.56, 6.308, 5.625], [9.338, 4.045, 8.295], [6.321, 11.407, 11.091], [5.469, 11.297, 7.531], [12.85, 0.563, 2.183], [10.238, 12.171, 12.021], [8.17, 1.131, 12.89], [11.218, 7.388, 8.203], [0.829, 6.657, 9.919], [0.489, 3.416, 11.892], [0.174, 11.805, 13.489], [8.284, 6.956, 10.66], [9.882, 6.632, 14.214], [11.595, 5.039, 11.088], [9.3, 12.251, 6.997], [12.412, 10.831, 8.267], [14.106, 5.298, 1.623], [5.492, 3.835, 3.932], [10.488, 5.965, 2.934], [6.513, 13.934, 1.068], [3.026, 8.176, 7.219], [6.603, 4.426, 13.062], [13.019, 0.358, 12.532], [1.385, 11.718, 7.546], [1.794, 2.164, 3.167], [6.931, 12.675, 4.321], [11.478, 8.947, 11.675], [7.476, 9.907, 0.158], [9.242, 1.561, 2.967], [1.619, 13.555, 10.876], [3.891, 11.621, 13.887], [2.555, 6.331, 3.664], [11.111, 8.974, 4.873], [11.259, 3.319, 0.083], [3.078, 0.787, 0.09], [12.234, 9.305, 1.018], [3.542, 0.295, 8.043], [13.334, 3.516, 7.911], [8.27, 0.233, 9.463], [7.518, 7.253, 6.934], [6.78, 1.46, 6.478]]}}, "structure_relaxed_by_dft": {"cubic_cell_side_angstrom": 14.401, "positions_angstrom": {"As": [[11.862, 1.609, 11.102], [5.598, 4.154, 1.572], [5.411, 4.616, 8.534], [2.109, 10.065, 1.843], [2.338, 10.013, 10.784], [2.068, 3.398, 10.093], [4.3, 4.799, 12.315], [12.149, 14.393, 9.216], [0.848, 9.503, 3.892], [12.114, 3.286, 4.528], [2.865, 11.99, 9.364], [3.887, 2.526, 11.517], [0.169, 9.159, 9.975], [5.612, 2.451, 9.733], [3.427, 4.047, 7.153], [3.597, 12.886, 3.653], [6.714, 6.31, 2.033], [1.719, 12.518, 2.094]], "Ge": [[13.91, 1.248, 8.04], [10.251, 6.981, 11.908], [1.645, 1.058, 9.252], [9.874, 0.244, 11.698], [9.023, 6.473, 8.474], [5.653, 10.18, 12.931], [12.089, 4.038, 2.174]], "Sb": [[0.503, 9.48, 14.081], [12.44, 11.877, 1.417], [6.326, 9.528, 9.095], [7.875, 3.17, 11.144], [8.136, 10.213, 5.36], [7.276, 7.144, 13.881], [14.114, 11.891, 3.805], [10.731, 11.691, 5.878], [3.911, 8.064, 9.869], [3.249, 5.055, 0.423], [13.869, 6.037, 11.939], [9.569, 9.356, 2.936], [3.604, 10.318, 5.69], [0.17, 3.53, 5.524], [13.004, 12.49, 11.513], [4.362, 5.963, 5.419], [10.037, 0.856, 7.807], [4.292, 0.841, 2.525], [0.302, 9.452, 7.32], [11.455, 0.699, 4.734], [7.266, 4.085, 6.586], [10.288, 9.63, 9.298], [5.694, 11.618, 2.409], [4.459, 7.84, 2.109], [1.322, 2.877, 0.739], [10.36, 0.76, 1.21], [5.358, 13.796, 13.398], [11.133, 5.772, 5.344], [4.219, 1.795, 5.871], [13.397, 7.727, 3.1]], "Se": [[10.089, 11.861, 2.606], [14.347, 0.672, 5.786], [4.608, 8.099, 12.55], [5.488, 8.947, 4.283], [13.692, 6.312, 5.584], [9.317, 4.093, 8.286], [6.3, 11.392, 10.996], [5.389, 11.249, 7.358], [12.706, 0.361, 2.473], [10.38, 12.405, 12.255], [8.275, 1.32, 13.118], [11.179, 7.444, 8.223], [0.584, 6.786, 9.721], [0.451, 3.6, 11.938], [0.3, 11.983, 13.56], [8.163, 6.97, 10.691], [9.859, 6.654, 14.188], [11.56, 5.159, 11.142], [9.018, 12.954, 7.319], [12.158, 11.017, 8.115], [14.222, 4.921, 1.603], [5.381, 3.955, 4.007], [10.686, 5.886, 2.755], [6.766, 13.748, 1.161], [2.795, 8.24, 7.14], [6.475, 4.281, 13.185], [13.289, 0.437, 12.618], [1.362, 11.832, 7.411], [1.919, 1.938, 3.094], [7.239, 12.458, 4.356], [11.325, 9.096, 11.662], [7.492, 9.793, 14.39], [9.202, 1.368, 3.424], [1.579, 13.574, 10.778], [4.004, 11.61, 13.909], [2.712, 6.383, 3.441], [11.529, 8.84, 4.633], [11.097, 3.069, 0.274], [3.354, 0.664, 0.094], [12.527, 9.237, 0.831], [3.493, 0.31, 7.978], [13.397, 3.584, 7.883], [8.394, 0.581, 9.827], [7.523, 7.242, 6.893], [6.712, 1.486, 6.546]]}}, "run_times": ["melt and quench on a learned NEP in LAMMPS, and an anneal on PET-MAD-S 1.6, 6 runs (100 atoms): 1,129 to 1,522 s each on 4 vCPUs (AMD EPYC).", "r²SCAN+rVV10 relaxation in VASP, 6 runs (100 atoms): 664 to 2,199 s each on 16 vCPUs (AMD EPYC).", "r²SCAN response to a field in VASP, 3 runs (100 atoms): 2,315 to 3,034 s each on 16 vCPUs (AMD EPYC).", "r²SCAN+rVV10 force constants in VASP, 3 runs (100 atoms): 600 to 1,063 s each on 16 vCPUs (AMD EPYC).", "r²SCAN+rVV10 elastic constants in VASP, 6 runs (100 atoms): 893 to 3,780 s each on 16 vCPUs (AMD EPYC, Intel Xeon).", "HSE06 levels in VASP, 4 runs (100 atoms): 156 to 261 s each on 16 vCPUs (AMD EPYC).", "r²SCAN optical spectrum in VASP, 4 runs (100 atoms): 608 to 885 s each on 16 vCPUs (AMD EPYC).", "r²SCAN response to a field in VASP, with no result: 13,025 s on 16 vCPUs (AMD EPYC)."]}